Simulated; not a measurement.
{"step": "cyclo[CH2CH2CH2CHCH]* → cyclo[CH2CH2CHCHCH]* + H*", "face": "Rh(100)", "about": "Part of a network of reactions for the thermal atomic layer deposition of Rh on itself. The slab was cut from the crystal at rev-vdW-DF2's lattice (a = 3.811 Å), and is 7.6 Å thick, with its lowest 60% of atoms held. In rev-vdW-DF2 its surface energy is 14% above that of the lowest face that was tried, (111). In rev-vdW-DF2's tests of this slab with Cl, CO and an adatom, a finer k-mesh than the energies' moved an energy of adsorption by up to 0.01 eV (0.6%), a wider cell (where the site was the same) by 0.007 eV (0.4%), and more held layers by 0.02 eV (1.1%), where the percentages are of those energies' mean size.", "method": "Plane-wave PAW DFT in our DFT code. rev-vdW-DF2 made the structures and vibrations, from starts that learned potentials proposed, and r²SCAN+rVV10, optB88-vdW and RPBE are single points on those structures. optB88-vdW is close kin to rev-vdW-DF2, so their agreement shows little, and RPBE has no dispersion, so it binds large fragments too weakly. A star marks what is adsorbed. Each fragment is alone in its cell on a clean face, where a film that grows is crowded and rough. Energies are electronic, with no zero-point energy unless they say so. The slab is Rh80, with its lowest 48 atoms held, in a cell of 1.16 nm² by 25 Å, with a dipole correction. Its k-mesh is 2×2 shifted for structures and 3×3 for energies, which are extrapolated from a Gaussian smearing of 0.2 eV. Each energy had a search for lower electronic states. rev-vdW-DF2's also tested for a magnet, and the other methods have spin only where it found one. Wavenumbers are with the slab held still, so by the reduced mass the stretch of a bond to one of its atoms is too low, by up to about half where that atom is much the lighter. Reactants and products are each at their lowest found, and apart, from runs that aren't among those timed here. Free molecules and solids were relaxed in rev-vdW-DF2 too, in cells and meshes of their own, and each method has one cutoff for them and the slab. Atoms count as bonded within 1.22 times the sum of their covalent radii plus 0.1 Å, and hollows of different stacking aren't told apart.", "search": "The learned potential PET-MAD began 18 scans and 40 guesses with the bonds half made, and refined the lowest, which it also tried at 24 other places. Another learned potential climbed from 32 copies of the lowest tops. DFT tried 3 of the lowest paths, and a lower one may exist. Moves between sites and conformers are taken to be faster than the step. One calculator jumped between all these structures, which is the likely cause of any warning on its trajectory's energy.", "known_errors": ["Against 15 barriers of small molecules on Ru, Rh, Ir and NiAl, derived from measurements (three are those of functionals that match molecular beams, one of them RPBE), the mean absolute error was 0.41 eV (46% of the mean size) in rev-vdW-DF2, 0.50 (55%) in r²SCAN+rVV10, 0.35 (39%) in optB88-vdW and 0.16 (18%) in RPBE. On average rev-vdW-DF2 put the 7 from the gas 0.56 eV (77%) too low, the 5 splittings on the surface 0.29 eV (31%) too low and the 3 recombinations 0.28 eV (22%) too high. In rev-vdW-DF2, 29 differences between them of over 0.2 eV (0.87 on average) were 58% off, and 86% had the right sign. So rev-vdW-DF2 missed our pass mark (0.2 eV and 25%, with differences under 50% off and 85% right in sign). RPBE met it. Trends between faces are barely tested. No measured case had a halogen, a precursor or a large ligand, or was on Mo or a silicide.", "A random 162 steps were searched again on PET-MAD alone, about three times as hard and from another seed. In rev-vdW-DF2 its top was over 0.1 eV lower (about 14% of a typical barrier) in 24, and that much higher in 11. Only 10 of the lower ones were converged saddles that lead to the products, and those were at most 0.5 eV lower.", "As a test of the program alone, VASP made r²SCAN+rVV10 single points on the same structures for 1099 steps of smaller fragments without spin. Its barriers differed from our DFT code's by a mean 0.004 eV (0.6% of their mean size), and by at most 0.03."], "outcome": "The top is a saddle that was converged on DFT's forces, with a negative curvature along its mode. DFT relaxations from its two sides gave the structures before and after it. Those could stop at 0.05 eV/Å, so either may be a shelf and no true minimum.", "top_above_the_reactants_eV": {"rev-vdW-DF2": 0.27, "r²SCAN+rVV10": 0.28, "optB88-vdW": 0.29, "RPBE": 0.39, "range": "0.12 eV, 39% of their mean size (0.02 eV without RPBE)"}, "top_above_the_free_molecule_eV": {"rev-vdW-DF2": -1.32, "r²SCAN+rVV10": -1.67, "optB88-vdW": -1.22, "RPBE": 0.14, "range": "1.81 eV, 166% of their mean size (0.45 eV without RPBE)", "signs": "differ, but only by RPBE's"}, "reaction_energy_eV": {"rev-vdW-DF2": -0.37, "r²SCAN+rVV10": -0.42, "optB88-vdW": -0.36, "RPBE": -0.17, "range": "0.25 eV, 76% of their mean size (0.06 eV without RPBE)", "signs": "agree"}, "rates": {"about": "By transition-state theory, at kT/h over the highest in free energy of the top and the two sides, with no tunnelling, diffusion or count of equivalent paths. Where two fragments meet, a constant is per site, and is to be multiplied by both coverages. The adsorbate's atoms vibrate harmonically on a rigid slab, with imaginary modes and those under 50 cm⁻¹ raised to that, which understates the entropy of what is loosely bound.", "°C": [200, 300, 400], "forward": {"rev-vdW-DF2_zero_point_change_to_the_top_eV": -0.13, "rev-vdW-DF2_prefactor_over_the_top_at_300_°C_per_s": "6.5e+12", "log10_rate_constant_per_s": {"rev-vdW-DF2": [11.2, 11.6, 11.8], "r²SCAN+rVV10": [11.1, 11.5, 11.7], "optB88-vdW": [11.0, 11.4, 11.6], "RPBE": [9.9, 10.5, 10.9], "range": [1.3, 1.1, 0.9], "range_without_RPBE": [0.2, 0.2, 0.2]}}, "backward": {"rev-vdW-DF2_zero_point_change_to_the_top_eV": 0.02, "rev-vdW-DF2_prefactor_over_the_top_at_300_°C_per_s": "6.0e+12", "log10_rate_constant_per_s": {"rev-vdW-DF2": [5.7, 7.0, 7.9], "r²SCAN+rVV10": [5.1, 6.4, 7.4], "optB88-vdW": [5.6, 6.9, 7.8], "RPBE": [6.6, 7.7, 8.5], "range": [1.5, 1.3, 1.1], "range_without_RPBE": [0.6, 0.6, 0.5]}}, "from_the_gas": {"about": "Of an ideal gas that is trapped at every collision, and then either leaves or takes this step, on 15 sites a nm².", "collisions_per_site_and_s_at_10_Pa": [9800.0, 8900.0, 8200.0], "log10_chance_per_collision": {"rev-vdW-DF2": [0.0, 0.0, 0.0], "r²SCAN+rVV10": [0.0, 0.0, 0.0], "optB88-vdW": [0.0, 0.0, 0.0], "RPBE": [-4.8, -4.7, -4.6], "range": [4.8, 4.7, 4.6], "range_without_RPBE": [0.0, 0.0, 0.0]}}}, "in_rev-vdW-DF2": {"apart": {"cyclo[CH2CH2CH2CHCH]*": "C to 2 Rh (×2); H to 1 Rh (×2)", "cyclo[CH2CH2CHCHCH]*": "C to 1 Rh (×3)", "H*": "H to 2 Rh"}, "along_the_path": {"before": {"eV_against_the_top_on_the_structures_mesh": -0.05, "parting_C5–H6_Å": 1.21, "bonded": "C to 1 Rh (×3); H to 1 Rh"}, "top": {"eV_against_the_top_on_the_structures_mesh": 0.0, "parting_C5–H6_Å": 1.43, "bonded": "C to 1 Rh (×3); H to 1 Rh"}, "after": {"eV_against_the_top_on_the_structures_mesh": -0.63, "parting_C5–H6_Å": 3.5, "bonded": "C to 1 Rh (×3); H to 2 Rh"}}, "at_the_top": {"bonds_to_the_slab_Å": {"C1–Rh(s)": [2.12], "C3–Rh(s)": [2.19], "C5–Rh(s)": [2.25], "H6–Rh(s)": [1.7]}, "own_bonds_Å": {"C1–C3": 1.46, "C3–C5": 1.46, "C5–C8": 1.53, "C1–C11": 1.53, "C8–C11": 1.55}, "bader_charge_e": -0.02, "bader_charges_e": {"C1": -0.09, "C3": -0.09, "C5": -0.07, "C8": 0.03, "C11": 0.03}, "work_function_eV": {"clean": 5.37, "with_it": 4.43}, "d_band_centre_of_the_bonded_atoms_when_clean_eV": -1.69, "largest_move_of_a_slab_atom_Å": 0.23, "wavenumbers_cm-1": "669i 66 86 101 145 209 333 400 505 579 697 721 740 802 877 888 905 938 963 1030 1055 1098 1135 1176 1201 1234 1250 1302 1317 1385 1409 1637 2592 2849 2947 2962 2993 3016 3026", "structure_Å": "C1 0.00 0.00 2.14; H2 -0.86 -0.55 2.54; C3 1.28 -0.70 2.10; H4 1.33 -1.79 2.25; C5 2.39 0.18 2.45; H6 3.32 0.48 1.41; H7 3.20 -0.27 3.03; C8 1.79 1.49 2.96; H9 2.23 2.38 2.47; H10 2.01 1.59 4.04; C11 0.26 1.39 2.73; H12 -0.10 2.23 2.07; H13 -0.31 1.52 3.66; Rh(s) -0.45 -0.06 0.07; Rh(s) 2.25 -0.12 0.23"}}, "notes": ["No barrier was sought between the gas and its adsorbed state."], "run_times": ["a search for a fragment's poses with the learned potential PET-MAD (93 atoms): 645 s on 16 vCPUs (AMD EPYC).", "a search for a step's saddles with the learned potential PET-MAD (93 atoms): 2,056 s on 16 vCPUs (Intel Xeon).", "rev-vdW-DF2 search for a saddle and its ends in our DFT code, with the learned potential PET-MAD choosing the steps (93 atoms): 1,921 s on 16 vCPUs (Intel Xeon).", "rev-vdW-DF2 relaxation of a slab in our DFT code (80 atoms): 67 s on 16 vCPUs (Intel Xeon).", "rev-vdW-DF2 single point on a slab in our DFT code, with a search for lower electronic states, 3 runs (80 to 93 atoms): 36 to 509 s each on 16 vCPUs (AMD EPYC).", "r²SCAN+rVV10 single point on a slab in our DFT code, with a search for lower electronic states, 2 runs (80 to 93 atoms): 157 to 496 s each on 16 vCPUs (AMD EPYC, Intel Xeon).", "optB88-vdW single point on a slab in our DFT code, with a search for lower electronic states, 2 runs (80 to 93 atoms): 129 to 219 s each on 16 vCPUs (Intel Xeon).", "RPBE single point on a slab in our DFT code, with a search for lower electronic states, 2 runs (80 to 93 atoms): 92 to 153 s each on 16 vCPUs (Intel Xeon).", "searches for saddles and their ends with a learned potential, and not DFT (93 atoms): 19 s on one shared H100.", "rev-vdW-DF2 force constants of an adsorbate by finite differences in our DFT code, 3 runs (93 atoms): 496 to 1,021 s each on 16 vCPUs (AMD EPYC, Intel Xeon)."]}